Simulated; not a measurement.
{"formula": "AgHfF5", "space_group": "Immm", "property": "surface energy and band edges", "of": {"face": "(0 1 1)", "termination": "half a plane of Ag, with F at 1.17 Å beneath it as cut"}, "method": {"name": "r²SCAN on a slab", "program": "dft"}, "notes": ["The cut leaves half of one plane on each side, and a face that ends in a whole plane can have very different values.", "The cut breaks 13.1 Ag–F (2.33 to 2.55 Å) bonds per nm², for the two new faces together.", "The slab is bare and stoichiometric. A learned potential (PET-OMat) chose its cut and starting positions, from which r²SCAN relaxed it, with its middle held.", "The values leave out spin–orbit coupling.", "The remaining notes are on the crystal's structure and ground state.", "r²SCAN puts Cu's and Ag's filled d levels too high, so such a compound's gap is typically 1 to 2 eV too narrow, and can close."], "caution": "Some of these results are doubtful; see the notes after them.", "structure": {"cell": {"a": 4.124, "b": 6.981, "c": 8.601}, "sites": [["Ag", "2a", 0, 0, 0], ["Hf", "2c", 0.5, 0.5, 0], ["F", "2d", 0.5, 0, 0.5], ["F", "4h", 0, 0.284, 0.5], ["F", "4i", 0, 0, 0.2711]], "relaxed_in": "r²SCAN", "starting_structure": "a calculated one from the Alexandria database", "slab": {"atoms": 42, "thickness_A": 16.3, "surface_cell": {"a": 5.91, "b": 8.25, "gamma": 110.4}}}, "values": {"surface_energy_J_per_m2": null, "ionisation_energy_eV": null, "electron_affinity_eV": null}, "ground_state": {"method": "r²SCAN", "program": "dft", "energy_above_hull_meV_per_atom": 86, "magnetic_order": "none"}, "notes_on_the_results": {"notes": ["More than 3.5 Å below the face, neighbouring atoms move 0.9 Å against each other as the slab relaxes, so it may no longer be a piece of this crystal. So its figures are unreliable, and none is given as a value."], "on_the_method": {"known_error": "None applies, since it gives no value."}}, "run_times": {"this_property": ["The learned potential PET-OMat, first guess at the structure, which DFT may not use (7 atoms): 8 s on 4 vCPUs (AMD EPYC).", "The learned potential PET-OMat, screening and relaxations of candidate slabs, 3 runs (at most 128 atoms): from 75 s (1 face) to 9.9 min (13 faces) on 16 vCPUs (AMD EPYC), summing to 13 min.", "r²SCAN relaxation in a fixed cell, 5 runs (cell with vacuum): from 12 s (28 atoms, 8 k-points, 6 steps) to 50 s (42 atoms, 6 k-points, 14 steps) on 16 vCPUs (AMD EPYC), summing to 1.9 min.", "r²SCAN single point, 7 runs: from 6 s (7 atoms, 90 k-points) to 27 s (28 atoms, 15 k-points, cell with vacuum) on 4 vCPUs (AMD EPYC), summing to 2.0 min.", "r²SCAN single point, 3 runs (42 atoms, cell with vacuum): from 14 s (15 k-points) to 22 s (12 k-points) on 16 vCPUs (AMD EPYC), summing to 52 s.", "r²SCAN single point with band energies, 2 runs (42 atoms, 15 k-points, bands at 26 k-points, cell with vacuum): 41 to 45 s each on 16 vCPUs (AMD EPYC).", "r²SCAN single point with band energies, 2 runs (7 atoms, bands at 1 k-point): 5 s (45 k-points) and 6 s (75 k-points) on 4 vCPUs (AMD EPYC).", "HSE06 single point with band energies (7 atoms, 45 k-points, bands at 3 k-points): 8 s on 16 vCPUs (AMD EPYC).", "HSE06 single point, 2 runs (28 atoms, 6 k-points, cell with vacuum): 17 to 22 s each on 16 vCPUs (AMD EPYC).", "Together these used 5.0 vCPU-hours.", "These runs were for 3 cuts of its faces together."]}}